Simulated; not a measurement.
{"formula": "Al2Si2O5(OH)4", "space_group": "Cc", "property": "spin–orbit splittings at the band edges", "method": {"name": "r²SCAN with spin–orbit coupling", "program": "dft", "known_error": "In our tests on 11 semiconductors with no atom heavier than tellurium, r²SCAN's split-off energies were typically 5% under the measured ones (in Carrier and Wei, arXiv:cond-mat/0403409), while its gaps are usually too narrow, and its spin splittings have had only one test against measurement (Sakano et al., arXiv:1205.3005)."}, "notes": ["The bands, and so the gap, were made self-consistent with spin–orbit coupling, with no atom moved.", "Coordinates of k are in the reciprocal axes of the conventional cell.", "The remaining notes are on the crystal's structure and ground state.", "The gap in r²SCAN+rVV10 is typically 20 to 30% too narrow, by our tests."], "values": {"r²SCAN_gap_without_the_coupling_eV": 5.97, "r²SCAN_gap_with_the_coupling_eV": 5.97, "valence_top_at": "zone-boundary point k = (0, 1, 0)", "conduction_bottom_at": "Γ", "valence_spin_splitting_meV": 0, "valence_spin_splitting_coefficient_α_eV_Å": "under 0.05", "conduction_spin_splitting_meV": 0, "conduction_spin_splitting_coefficient_α_eV_Å": "under 0.05"}, "structure": {"cell": {"a": 5.136, "b": 8.862, "c": 14.121, "beta": 89.97}, "sites": [["Al", "4a", 0, -0.013, 0], ["Al", "4a", 0.0061, 0.3492, 0.5008], ["H", "4a", 0.1057, 0.4139, 0.0908], ["H", "4a", 0.1744, 0.1349, 0.1335], ["H", "4a", 0.1709, 0.1802, 0.632], ["H", "4a", 0.4066, 0.2756, 0.4193], ["Si", "4a", 0.345, 0.0011, 0.8073], ["Si", "4a", 0.3574, 0.3299, 0.8071], ["O", "4a", 0.073, 0.3872, 0.7756], ["O", "4a", 0.0798, 0.0646, 0.2597], ["O", "4a", 0.1267, 0.1803, 0.5658], ["O", "4a", 0.1893, 0.4958, 0.5683], ["O", "4a", 0.1901, 0.1328, 0.0655], ["O", "4a", 0.3139, 0.3699, 0.4247], ["O", "4a", 0.3145, 0.0133, 0.9203], ["O", "4a", 0.3918, 0.1645, 0.7582], ["O", "4a", 0.3899, 0.321, 0.9203]], "relaxed_in": "r²SCAN+rVV10", "starting_structure": "a calculated one from the Materials Project"}, "ground_state": {"method": "r²SCAN+rVV10", "program": "dft", "energy_above_hull_meV_per_atom": 9, "magnetic_order": "none"}, "notes_on_the_results": {"notes": ["Without the coupling, neither edge is a threefold level that lies clear of the other bands, so no split-off energy is given.", "Spins at the valence edge: the band's two branches lie within 1 meV of each other. Near the zone-boundary point k = (0, 1, 0) they have no splitting that is linear in k, or one with a coefficient under 0.05 eV Å.", "Spins at the conduction edge: the band's two branches lie within 1 meV of each other. Near Γ they have no splitting that is linear in k, or one with a coefficient under 0.05 eV Å."]}, "run_times": {"this_property": ["r²SCAN single point (34 atoms, 32 k-points): 15 s on 4 vCPUs (AMD EPYC).", "r²SCAN single point (34 atoms, 120 k-points): 12 s on 16 vCPUs (AMD EPYC).", "r²SCAN single point with band energies, 2 runs (34 atoms, 32 k-points): 9 s (bands at 33 k-points) and 20 s (bands at 82 k-points) on 16 vCPUs (AMD EPYC).", "r²SCAN+SOC single point with band energies (34 atoms, 32 k-points, with a search for the band edges over many further k-points): 76 s on 16 vCPUs (AMD EPYC).", "Together these used 32 vCPU-minutes."]}}